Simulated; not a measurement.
{"formula": "Zr9Pt11", "space_group": "I4/m", "property": "surface energy and work function", "of": {"face": "(1 0 0)", "terminations": ["ZrPt (out of ZrPt3), with Zr at 0.86 Å beneath it as cut", "2 Pt (out of ZrPt3), with Zr at 0.86 Å beneath it as cut"]}, "method": {"name": "r²SCAN on a slab", "program": "dft", "known_error": "In our r²SCAN tests, work functions were 0.2 eV too low on average and up to 0.7 (37 faces of 16 crystals), and five elements' mean surface energies within 21% of measurement; compounds' are untested."}, "notes": ["The surface stress is rough: in our test on one face of a metal, it went from 0.8 to 1.9 N/m with the mesh and the thickness.", "The cut shares one plane's atoms unevenly between the two sides, and a face that ends in a whole plane can have very different values.", "The slab's two sides differ, so its energy and stress are their means, and any pair of numbers is in the order of the terminations.", "The slab is bare and stoichiometric. A learned potential (PET-OMat) chose its cut and starting positions, from which r²SCAN relaxed it, with its middle held. A reconstruction may have been missed, and no other thickness was tried.", "The values leave out spin–orbit coupling."], "caution": "Some of these results are doubtful; see the notes after them.", "values": {"mean_surface_energy_J_per_m2": 1.87, "work_function_eV": [3.71, 4.29], "mean_tensile_surface_stress_averaged_over_directions_N_per_m": 1.5, "outer_atoms_move_out_from_slab_middle_A": [{"Zr": -0.28, "Pt": -0.1}, {"Pt": -0.36}]}, "structure": {"cell": {"a": 10.433, "c": 6.813}, "sites": [["Zr", "2a", 0, 0, 0], ["Zr", "8h", 0.0951, 0.3076, 0], ["Zr", "8h", 0.2492, 0.5819, 0], ["Pt", "2b", 0, 0, 0.5], ["Pt", "4d", 0, 0.5, 0.25], ["Pt", "16i", 0.115, 0.7708, 0.2086]], "relaxed_in": "r²SCAN", "starting_structure": "a calculated one from the Materials Project", "slab": {"atoms": 40, "thickness_A": 10.4, "surface_cell": {"a": 6.81, "b": 10.43, "gamma": 90.0}}}, "ground_state": {"method": "r²SCAN", "program": "dft", "energy_above_hull_meV_per_atom": 98, "magnetic_order": "none"}, "notes_on_the_results": {"notes": ["Relaxed in the learned potential, the crystal itself gains a little by distorting, which may have lowered this surface energy by up to 0.17 J/m².", "The cut breaks 31.0 Zr–Pt (2.74 to 3.22 Å), 11.3 Pt–Pt (3.08 to 3.33 Å) and 5.6 Zr–Zr (3.28 to 3.36 Å) bonds per nm², for the two new faces together.", "Another cut of this face gives 1.92 J/m², as the mean of its two sides."]}, "run_times": {"this_property": ["The learned potential PET-OMat, first guess at the structure, which DFT may not use (20 atoms): 10 s on 4 vCPUs (AMD EPYC).", "The learned potential PET-OMat, screening and relaxations of candidate slabs, 4 runs (at most 112 atoms): from 1.9 min (1 face) to 9.2 min (14 faces) on 16 vCPUs (AMD EPYC), summing to 17 min.", "r²SCAN relaxation in a fixed cell, 7 runs (cell with vacuum): from 9.5 min (40 atoms, 24 k-points, 5 steps) to 3.5 h (80 atoms, 15 k-points, 12 steps) on 16 vCPUs, summing to 6.9 h.", "r²SCAN single point, 4 runs: from 4.2 min (40 atoms, 336 k-points) to 13 min (80 atoms, 28 k-points, cell with vacuum) on 32 vCPUs, summing to 29 min.", "r²SCAN single point, 7 runs: from 2.8 min (20 atoms, 700 k-points) to 6.9 min (40 atoms, 49 k-points, cell with vacuum) on 16 vCPUs, summing to 27 min.", "Together these used 138 vCPU-hours.", "These runs were for 7 cuts of its faces together."]}}